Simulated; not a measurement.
{"formula": "C28H40O2", "space_group": "P-1", "property": "Bader charges", "method": {"name": "r²SCAN+rVV10, with Bader's analysis of the density", "program": "our DFT code", "known_error": "In our tests on over 100 crystals, our DFT code's and VASP's mean charges of an element differed by 0.01 e in the median, and by about 0.3 e at most, in perchlorates, where our DFT code's match a calculation with all the electrons."}, "notes": ["Sites are numbered by element in the order of the structure's list, and are given only where an element's atoms differ by 0.05 e or more.", "A Bader charge is not an oxidation state: in a salt it's usually smaller, and in an alloy it also counts how the atoms share the space.", "Our own script averages the atoms' charges, and gives any maximum of the density on a bond between two like atoms of a non-metal or metalloid to those atoms."], "caution": "The crystal's structure or ground state is in some doubt; see the notes after the results.", "values": {"mean_charges_e": {"C": 0.06, "H": 0.01, "O": -1.15}, "charges_of_unlike_sites_e": {"C1": 0.1, "C2": -0.02, "C3": -0.03, "C4": -0.03, "C5": -0.04, "C6": 0.97, "C7": -0.03, "C8": -0.04, "C9": 0.1, "C10": -0.04, "C11": -0.02, "C12": -0.04, "C13": 0.0, "C14": -0.02, "H1": -0.02, "H2": 0.0, "H3": 0.0, "H4": 0.06, "H5": 0.0, "H6": 0.05, "H7": 0.01, "H8": 0.0, "H9": 0.0, "H10": 0.05, "H11": 0.06, "H12": 0.04, "H13": -0.01, "H14": 0.0, "H15": 0.0, "H16": -0.01, "H17": 0.0, "H18": 0.0, "H19": 0.01, "H20": 0.04}, "mean_basin_volumes_Å3": {"C": 9.3, "H": 6.7, "O": 15.8}}, "structure": {"cell": {"a": 5.952, "b": 10.063, "c": 10.193, "alpha": 81.27, "beta": 76.71, "gamma": 79.46}, "sites": [["C", "2i", -0.0076, 0.2856, 0.3052], ["C", "2i", 0.0074, 0.3807, 0.4053], ["C", "2i", 0.0575, 0.2002, 0.7821], ["C", "2i", 0.0621, 0.139, 0.3676], ["C", "2i", 0.149, 0.3159, 0.1668], ["C", "2i", 0.1552, 0.233, 0.0574], ["C", "2i", 0.2632, 0.6934, 0.7102], ["C", "2i", 0.2808, 0.4172, 0.14], ["C", "2i", 0.3067, 0.1844, 0.8077], ["C", "2i", 0.3056, 0.265, 0.9229], ["C", "2i", 0.3979, 0.0328, 0.8426], ["C", "2i", 0.4372, 0.3655, 0.9065], ["C", "2i", 0.4321, 0.4473, 0.0113], ["C", "2i", 0.4642, 0.2345, 0.6751], ["H", "2i", 0.0124, 0.6922, 0.2389], ["H", "2i", 0.0551, 0.879, 0.534], ["H", "2i", 0.048, 0.5128, 0.6295], ["H", "2i", 0.0596, 0.8454, 0.1315], ["H", "2i", 0.0637, 0.15, 0.6931], ["H", "2i", 0.0497, 0.065, 0.303], ["H", "2i", 0.1088, 0.6445, 0.4978], ["H", "2i", 0.1838, 0.37, 0.4241], ["H", "2i", 0.2407, 0.1235, 0.3842], ["H", "2i", 0.2881, 0.7587, 0.7798], ["H", "2i", 0.2884, -0.0113, 0.9332], ["H", "2i", 0.2744, 0.4772, 0.2203], ["H", "2i", 0.3165, 0.5875, 0.7481], ["H", "2i", 0.3758, 0.7156, 0.6111], ["H", "2i", 0.3957, -0.0222, 0.7584], ["H", "2i", 0.4086, 0.3415, 0.6408], ["H", "2i", 0.3533, 0.7786, 0.3159], ["H", "2i", 0.4561, 0.1741, 0.5964], ["H", "2i", 0.4224, 0.9804, 0.1437], ["H", "2i", 0.4495, 0.6143, 0.1909], ["O", "2i", 0.039, 0.1395, 0.0781]], "relaxed_in": "r²SCAN+rVV10", "starting_structure": "a measured one from the Crystallography Open Database"}, "ground_state": {"method": "r²SCAN+rVV10", "program": "our DFT code", "energy_above_hull_meV_per_atom": 113, "magnetic_order": "none"}, "notes_on_the_results": {"notes": ["The basins leave out 3% of the cell, where the density is under 0.001 electrons per bohr³.", "The remaining notes are on the crystal's structure and ground state.", "Its volume ends 9% smaller than in the measured structure from which it began. The calculation leaves out thermal and zero-point expansion.", "In our tests on crystals of molecules, so narrow a gap in r²SCAN+rVV10 was typically 25 to 40% narrower than HSE06's, which may itself be too narrow."]}, "run_times": {"this_property": ["Our DFT code, r²SCAN+rVV10 single point with Bader charges (70 atoms, 72 k-points): 29 s on 16 vCPUs (AMD EPYC)."]}}